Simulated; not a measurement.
{"formula": "Bi3InSn2Se8", "space_group": "C2/m", "property": "point defect", "of": {"defect": "Li on Sn's site"}, "method": {"name": "HSE06 supercell at one k-point, with the atoms held where r²SCAN+rVV10 left them after a search in PBEsol, and corrected for its size", "program": "VASP 6.6.1, with our DFT code for the band gap and the permittivities, and pydefect 0.10.1 for the correction", "known_error": "Only two deep acceptors' levels were checked, which were 0.06 and 0.13 eV deeper than measured."}, "notes": ["Charges from +1 to −1 were calculated, in a supercell of 70 atoms whose images lie 12.4 Å apart. There, at one mean-value k-point, away from Γ, VASP relaxed ten defect structures with PBEsol, and then, with r²SCAN+rVV10, the best at each charge that the defect held. A relaxation stops, often at its first step in the second functional, once it is predicted to gain under 4 meV more in the first or 8 meV in the second, and that gain is counted. One that runs out of steps may have up to 50 meV left. The size correction (after Kumagai and Oba) uses a static permittivity of 26 to 69 by axis.", "This Li has no valence electron left to give once the defect's charge is −1, so at +1 the further holes are on the host's atoms. Only the nearest neighbours are listed, so longer bonds may be left out.", "The remaining notes are on the crystal's structure and ground state.", "Without spin–orbit coupling, the gap in r²SCAN+rVV10 of a compound of Pb, Bi or Po can be far wider than the real one, as it is in PbTe and Bi₂Te₃.", "With spin–orbit coupling a gap in r²SCAN+rVV10 is usually too narrow, so it needn't be nearer the real one than the gap without."], "caution": "Some of these results are doubtful; see the notes after them.", "values": {"host_band_gap_eV": 0.65, "stable_charges": [1, -1], "transition_levels": [{"charges": "+1/-1", "above_valence_band_eV": 0.25, "below_conduction_band_eV": 0.4}]}, "structure": {"cell": {"a": 13.636, "b": 4.123, "c": 15.429, "beta": 114.09}, "sites": [["Bi", "2a", 0, 0, 0], ["Bi", "4i", 0.3495, 0, 0.1396], ["In", "2d", 0, 0.5, 0.5], ["Sn", "4i", 0.2819, 0, 0.6428], ["Se", "4i", 0.0028, 0, 0.1918], ["Se", "4i", 0.1184, 0, 0.4648], ["Se", "4i", 0.3354, 0, 0.9365], ["Se", "4i", 0.3397, 0, 0.3209]], "relaxed_in": "r²SCAN+rVV10", "starting_structure": "a calculated one from the Open Quantum Materials Database"}, "ground_state": {"method": "r²SCAN+rVV10", "program": "our DFT code", "energy_above_hull_meV_per_atom": 8, "magnetic_order": "none"}, "notes_on_the_results": {"notes": ["VASP then ran HSE06 on three of the defect's structures and on the perfect cell, with the atoms held. Those are the states that were stable in r²SCAN or might become so, and the hybrid hasn't tested any other charge. The valence-band top is the perfect cell's highest level, moved by r²SCAN's step from its k-point to the true top, and the gap of 0.7 eV is HSE06's by our DFT code. Spin–orbit coupling is left out, and may narrow that gap by up to about 1 eV.", "As the Fermi level rises through the gap, the defect's charge goes from +1 to −1. (+1/−1) lies 0.25 eV above the valence-band top and 0.40 eV below the conduction-band bottom. It takes more than one electron at once (negative U), and there the charge 0 lies 0.21 eV higher.", "Counting from the valence-band top, the study from r²SCAN+rVV10's energies, in the same gap, has (+1/−1) at 0.17 eV.", "At a charge of −1, it has 5 Se at 2.52 to 3.27 Å, where Sn had 5 Se at 2.74 to 3.27 Å, and lies 0.3 Å off the site. At a charge of +1, it has 5 Se at 2.62 to 3.18 Å, where Sn had 5 Se at 2.74 to 3.27 Å, and lies 0.3 Å off the site, and one Sn atom has moved 0.7 Å towards the defect's site.", "The remaining notes are on the crystal's structure and ground state.", "Spin–orbit coupling takes the ground state's density of states at the Fermi level from 0.00 to 0.03 per eV per atom."]}, "run_times": {"this_property": ["Our DFT code, r²SCAN single point (14 atoms, 36 k-points): 12 s on 4 vCPUs (AMD EPYC).", "Our DFT code, r²SCAN single point (14 atoms, 135 k-points): 10 s on 16 vCPUs (Intel Xeon).", "Our DFT code, r²SCAN single point with band energies, 3 runs (14 atoms, 80 k-points): from 26 s (bands at 10 k-points) to 75 s (bands at 98 k-points) on 4 vCPUs (Intel Xeon), summing to 2.2 min.", "Our DFT code, r²SCAN single point with band energies, 3 runs (14 atoms): from 7 s (64 k-points, bands at 4 k-points) to 15 s (80 k-points, bands at 10 k-points) on 16 vCPUs, summing to 32 s.", "Our DFT code, HSE06 single point with band energies (14 atoms, 40 k-points, bands at 4 k-points): 3.2 min on 32 vCPUs (AMD EPYC).", "Our DFT code, r²SCAN DFPT Γ-point phonons, permittivity and Born charges with their ground state (14 atoms, 135 k-points, 270-point k-mesh for the density and further k-points of its own for the field's response): 5.9 min on 16 vCPUs (AMD EPYC).", "pydefect, finite-size charge corrections, 12 runs: 2 to 3 s each on 4 vCPUs (AMD EPYC), summing to 28 s.", "Its runs, timed or not, include those on the perfect crystal, and the semilocal search for the defect's structures."]}}